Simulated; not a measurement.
{"formula": "SrMg2As2", "space_group": "P-3m1", "property": "self-trapping of a carrier as a small polaron", "of": {"carrier": "hole"}, "method": {"name": "r²SCAN+rVV10 supercell at one k-point, searched from several distortions in PBEsol, with the carrier's self-interaction avoided by taking its energy from an orbital of the distorted, neutral cell and its forces from a run with a twentieth of it", "program": "VASP 6.6.1, with our DFT code for the permittivities", "known_error": "In 34 cases in oxides and halides, of which only three were free holes, it agreed with measurement on whether a carrier traps itself."}, "notes": ["A starting distortion around a single atom was calculated for As, and for no other element.", "The remaining notes are on the crystal's structure and ground state.", "The gap in r²SCAN+rVV10 is typically 20 to 30% too narrow, by our tests."], "values": {"trapping_energy_eV": 0.0}, "structure": {"cell": {"a": 4.401, "c": 7.385}, "sites": [["Sr", "1a", 0, 0, 0], ["Mg", "2d", "1/3", "2/3", 0.3715], ["As", "2d", "1/3", "2/3", 0.738]], "relaxed_in": "r²SCAN+rVV10", "starting_structure": "a calculated one from the Materials Project"}, "ground_state": {"method": "r²SCAN+rVV10", "program": "our DFT code", "energy_above_hull_meV_per_atom": 0, "magnetic_order": "none"}, "notes_on_the_results": {"notes": ["The supercell has 50 atoms, and its images lie 10.6 Å apart. In that cell, at one mean-value k-point, away from Γ, VASP relaxed one starting distortion with PBEsol, in which it never bound the hole, and then that one with r²SCAN+rVV10. In r²SCAN+rVV10, at that k-point, the undistorted cell's highest filled orbital is 94% on As, counting only what lies within spheres about the atoms.", "No self-trapped hole was found. From the likeliest starting structure it spread too far to count as localised in both functionals, even when the forces that it exerts on the atoms were artificially increased. So the trapping energy is given as 0. A large polaron, wider than the cell, isn't ruled out."]}, "run_times": {"this_property": ["Our DFT code, r²SCAN single point, 2 runs (5 atoms): 6 s (75 k-points) and 7 s (375 k-points) on 4 vCPUs (AMD EPYC).", "Our DFT code, r²SCAN single point with band energies, 2 runs (5 atoms, 75 k-points): 7 s (bands at 25 k-points) and 9 s (bands at 69 k-points) on 4 vCPUs (AMD EPYC).", "Our DFT code, r²SCAN DFPT Γ-point phonons, permittivity and Born charges with their ground state (5 atoms, 144 k-points, 320-point k-mesh for the density and further k-points of its own for the field's response): 20 s on 16 vCPUs (AMD EPYC).", "pydefect, finite-size charge corrections: 2 s on 4 vCPUs (AMD EPYC)."]}}